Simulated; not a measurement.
{"formula": "Rb2BiWO4(PO4)", "space_group": "Ibca", "property": "infrared spectrum", "method": {"name": "r²SCAN, from the harmonic vibrations at Γ and the Born charges", "program": "dft", "known_error": "In our tests of r²SCAN on 200 measured infrared and Raman lines of 41 crystals, half of the frequencies were within 1.6% and nine in ten within 7%, soft ones worst, but no intensity was compared with a measurement."}, "notes": ["By symmetry, the optical modes are 18Ag + 20B1g + 19B2g + 21B3g, seen in Raman spectra alone; 19B1u + 18B2u + 20B3u, seen in infrared spectra alone; and 18Au, seen in neither.", "Only a few kinds of bond are examined in naming a mode's motion, so it may also stretch others.", "The lines are at their harmonic, transverse frequencies. Stability away from Γ wasn't calculated. Intensities are areas, averaged over directions and for a mole of the formula as it's written. A relative one has the largest as 100, and is null where symmetry forbids the line. Brackets give the direction of the field that is absorbed. Only the main shares of the kinetic energy are given.", "The values leave out spin–orbit coupling.", "The remaining notes are on the crystal's structure and ground state.", "With spin–orbit coupling a gap in r²SCAN is usually too narrow, so it needn't be nearer the real one than the gap without."], "caution": "Some of these results are doubtful; see the notes after them.", "values": {"infrared_active_lines": 57, "strongest_line_cm-1": 928, "its_intensity_km_per_mol": 1516, "total_intensity_km_per_mol": 8615, "highest_polar_longitudinal_frequency_cm-1": 1098, "lines": [{"frequency_cm-1": 31, "symmetry": "B3g", "relative_intensity": null, "raman_active": true, "kinetic_energy": "Rb 47%, W 31%, O 17%"}, {"frequency_cm-1": 33, "symmetry": "B3u (∥ a)", "relative_intensity": 0, "raman_active": false, "kinetic_energy": "O 42%, Rb 25%, W 22%"}, {"frequency_cm-1": 43, "symmetry": "B3g", "relative_intensity": null, "raman_active": true, "kinetic_energy": "W 49%, Bi 25%, O 18%"}, {"frequency_cm-1": 45, "symmetry": "B1g", "relative_intensity": null, "raman_active": true, "kinetic_energy": "Bi 37%, W 32%, O 21%"}, {"frequency_cm-1": 45, "symmetry": "B2g", "relative_intensity": null, "raman_active": true, "kinetic_energy": "W 46%, Rb 38%, O 16%"}, {"frequency_cm-1": 46, "symmetry": "B2u (∥ b)", "relative_intensity": 0, "raman_active": false, "kinetic_energy": "Rb 36%, W 29%, O 19%"}, {"frequency_cm-1": 46, "symmetry": "B2u (∥ b)", "relative_intensity": 0, "raman_active": false, "kinetic_energy": "W 39%, O 20%, Rb 20%"}, {"frequency_cm-1": 48, "symmetry": "B3u (∥ a)", "relative_intensity": 0, "raman_active": false, "kinetic_energy": "Bi 27%, W 27%, O 26%"}, {"frequency_cm-1": 51, "symmetry": "B1g", "relative_intensity": null, "raman_active": true, "kinetic_energy": "Rb 63%, W 16%"}, {"frequency_cm-1": 54, "symmetry": "B2g", "relative_intensity": null, "raman_active": true, "kinetic_energy": "Rb 82%"}, {"frequency_cm-1": 59, "symmetry": "B3g", "relative_intensity": null, "raman_active": true, "kinetic_energy": "Bi 37%, Rb 33%, O 17%"}, {"frequency_cm-1": 59, "symmetry": "B1u (∥ c)", "relative_intensity": 0, "raman_active": false, "kinetic_energy": "Rb 86%"}, {"frequency_cm-1": 59, "symmetry": "B2g", "relative_intensity": null, "raman_active": true, "kinetic_energy": "W 58%, O 21%, Rb 19%"}, {"frequency_cm-1": 61, "symmetry": "B3u (∥ a)", "relative_intensity": 0, "raman_active": false, "kinetic_energy": "Rb 49%, W 28%"}, {"frequency_cm-1": 62, "symmetry": "Ag", "relative_intensity": null, "raman_active": true, "kinetic_energy": "Rb 83%"}, {"frequency_cm-1": 62, "symmetry": "B1u (∥ c)", "relative_intensity": 0, "raman_active": false, "kinetic_energy": "Rb 94%"}, {"frequency_cm-1": 63, "symmetry": "Ag", "relative_intensity": null, "raman_active": true, "kinetic_energy": "Rb 67%, O 20%"}, {"frequency_cm-1": 66, "symmetry": "B3u (∥ a)", "relative_intensity": 0, "raman_active": false, "kinetic_energy": "Rb 48%, Bi 43%"}, {"frequency_cm-1": 66, "symmetry": "B3u (∥ a)", "relative_intensity": 0, "raman_active": false, "kinetic_energy": "Rb 46%, W 25%, O 24%"}, {"frequency_cm-1": 67, "symmetry": "B1g", "relative_intensity": null, "raman_active": true, "kinetic_energy": "Rb 59%, O 33%"}, {"frequency_cm-1": 67, "symmetry": "Au", "relative_intensity": null, "raman_active": false, "kinetic_energy": "Rb 88%"}, {"frequency_cm-1": 69, "symmetry": "B3g", "relative_intensity": null, "raman_active": true, "kinetic_energy": "Rb 50%, W 24%"}, {"frequency_cm-1": 71, "symmetry": "B3g", "relative_intensity": null, "raman_active": true, "kinetic_energy": "Rb 51%, Bi 19%, O 17%"}, {"frequency_cm-1": 72, "symmetry": "B2g", "relative_intensity": null, "raman_active": true, "kinetic_energy": "Rb 54%, W 26%, O 18%"}, {"frequency_cm-1": 72, "symmetry": "B2u (∥ b)", "relative_intensity": 4, "raman_active": false, "kinetic_energy": "W 41%, Rb 33%, O 20%"}, {"frequency_cm-1": 72, "symmetry": "Ag", "relative_intensity": null, "raman_active": true, "kinetic_energy": "Bi 56%, Rb 35%"}, {"frequency_cm-1": 74, "symmetry": "B3g", "relative_intensity": null, "raman_active": true, "kinetic_energy": "Bi 46%, Rb 19%, W 17%"}, {"frequency_cm-1": 77, "symmetry": "B2u (∥ b)", "relative_intensity": 0, "raman_active": false, "kinetic_energy": "Rb 88%"}, {"frequency_cm-1": 78, "symmetry": "B1g", "relative_intensity": null, "raman_active": true, "kinetic_energy": "Rb 86%"}, {"frequency_cm-1": 78, "symmetry": "Au", "relative_intensity": null, "raman_active": false, "kinetic_energy": "Rb 65%, W 24%"}, {"frequency_cm-1": 80, "symmetry": "B2g", "relative_intensity": null, "raman_active": true, "kinetic_energy": "Rb 77%"}, {"frequency_cm-1": 81, "symmetry": "Au", "relative_intensity": null, "raman_active": false, "kinetic_energy": "Rb 69%, Bi 20%"}, {"frequency_cm-1": 85, "symmetry": "B1u (∥ c)", "relative_intensity": 4, "raman_active": false, "kinetic_energy": "W 42%, O 25%, Bi 20%"}, {"frequency_cm-1": 90, "symmetry": "B3u (∥ a)", "relative_intensity": 1, "raman_active": false, "kinetic_energy": "Bi 46%, Rb 30%"}, {"frequency_cm-1": 90, "symmetry": "Ag", "relative_intensity": null, "raman_active": true, "kinetic_energy": "W 45%, Rb 27%, O 22%"}, {"frequency_cm-1": 91, "symmetry": "B2u (∥ b)", "relative_intensity": 0, "raman_active": false, "kinetic_energy": "Rb 80%"}, {"frequency_cm-1": 91, "symmetry": "B3g", "relative_intensity": null, "raman_active": true, "kinetic_energy": "Bi 47%, Rb 41%"}, {"frequency_cm-1": 96, "symmetry": "B1u (∥ c)", "relative_intensity": 1, "raman_active": false, "kinetic_energy": "Bi 60%, O 18%"}, {"frequency_cm-1": 98, "symmetry": "Au", "relative_intensity": null, "raman_active": false, "kinetic_energy": "Bi 28%, O 27%, Rb 25%"}, {"frequency_cm-1": 101, "symmetry": "B1g", "relative_intensity": null, "raman_active": true, "kinetic_energy": "Bi 75%, O 16%"}, {"frequency_cm-1": 102, "symmetry": "B1u (∥ c)", "relative_intensity": 0, "raman_active": false, "kinetic_energy": "Rb 60%, Bi 25%"}, {"frequency_cm-1": 103, "symmetry": "B1g", "relative_intensity": null, "raman_active": true, "kinetic_energy": "Rb 44%, O 21%, W 20%"}, {"frequency_cm-1": 105, "symmetry": "Ag", "relative_intensity": null, "raman_active": true, "kinetic_energy": "Rb 47%, O 29%, W 21%"}, {"frequency_cm-1": 106, "symmetry": "Au", "relative_intensity": null, "raman_active": false, "kinetic_energy": "Rb 41%, Bi 23%, W 18%"}, {"frequency_cm-1": 108, "symmetry": "B3u (∥ a)", "relative_intensity": 3, "raman_active": false, "kinetic_energy": "O 53%, Rb 33%"}, {"frequency_cm-1": 109, "symmetry": "B3g", "relative_intensity": null, "raman_active": true, "kinetic_energy": "O 58%, Rb 20%, P 17%"}, {"frequency_cm-1": 113, "symmetry": "Ag", "relative_intensity": null, "raman_active": true, "kinetic_energy": "O 41%, Rb 32%, Bi 21%"}, {"frequency_cm-1": 122, "symmetry": "B3u (∥ a)", "relative_intensity": 37, "raman_active": false, "kinetic_energy": "O 51%, Bi 25%, P 19%", "motion": "shifts PO₄ groups"}, {"frequency_cm-1": 123, "symmetry": "B2g", "relative_intensity": null, "raman_active": true, "kinetic_energy": "O 66%, Rb 20%"}, {"frequency_cm-1": 125, "symmetry": "B1g", "relative_intensity": null, "raman_active": true, "kinetic_energy": "Bi 39%, O 37%, Rb 19%"}, {"frequency_cm-1": 127, "symmetry": "B1u (∥ c)", "relative_intensity": 0, "raman_active": false, "kinetic_energy": "O 86%"}, {"frequency_cm-1": 128, "symmetry": "B3g", "relative_intensity": null, "raman_active": true, "kinetic_energy": "O 79%"}, {"frequency_cm-1": 132, "symmetry": "B3u (∥ a)", "relative_intensity": 0, "raman_active": false, "kinetic_energy": "O 80%, Rb 17%"}, {"frequency_cm-1": 135, "symmetry": "B2u (∥ b)", "relative_intensity": 7, "raman_active": false, "kinetic_energy": "O 84%"}, {"frequency_cm-1": 141, "symmetry": "B2u (∥ b)", "relative_intensity": 0, "raman_active": false, "kinetic_energy": "O 83%"}, {"frequency_cm-1": 141, "symmetry": "B3g", "relative_intensity": null, "raman_active": true, "kinetic_energy": "O 78%"}, {"frequency_cm-1": 143, "symmetry": "B1g", "relative_intensity": null, "raman_active": true, "kinetic_energy": "O 56%, P 19%"}, {"frequency_cm-1": 144, "symmetry": "Au", "relative_intensity": null, "raman_active": false, "kinetic_energy": "O 79%"}, {"frequency_cm-1": 144, "symmetry": "B2g", "relative_intensity": null, "raman_active": true, "kinetic_energy": "O 67%, Bi 26%"}, {"frequency_cm-1": 148, "symmetry": "Au", "relative_intensity": null, "raman_active": false, "kinetic_energy": "O 83%", "motion": "turns PO₄ groups"}, {"frequency_cm-1": 149, "symmetry": "B3u (∥ a)", "relative_intensity": 2, "raman_active": false, "kinetic_energy": "O 64%, P 19%"}, {"frequency_cm-1": 150, "symmetry": "B3g", "relative_intensity": null, "raman_active": true, "kinetic_energy": "O 75%"}, {"frequency_cm-1": 151, "symmetry": "B2g", "relative_intensity": null, "raman_active": true, "kinetic_energy": "Bi 48%, O 44%"}, {"frequency_cm-1": 152, "symmetry": "B2u (∥ b)", "relative_intensity": 45, "raman_active": false, "kinetic_energy": "O 71%", "motion": "shifts PO₄ groups"}, {"frequency_cm-1": 153, "symmetry": "Ag", "relative_intensity": null, "raman_active": true, "kinetic_energy": "O 84%"}, {"frequency_cm-1": 155, "symmetry": "B1u (∥ c)", "relative_intensity": 8, "raman_active": false, "kinetic_energy": "O 47%, Bi 27%, P 20%", "motion": "shifts PO₄ groups"}, {"frequency_cm-1": 160, "symmetry": "B1u (∥ c)", "relative_intensity": 0, "raman_active": false, "kinetic_energy": "O 57%, Bi 23%, P 18%", "motion": "shifts PO₄ groups"}, {"frequency_cm-1": 162, "symmetry": "B1g", "relative_intensity": null, "raman_active": true, "kinetic_energy": "O 69%, P 20%", "motion": "shifts PO₄ groups"}, {"frequency_cm-1": 162, "symmetry": "B3g", "relative_intensity": null, "raman_active": true, "kinetic_energy": "O 96%", "motion": "turns PO₄ groups"}, {"frequency_cm-1": 174, "symmetry": "B2u (∥ b)", "relative_intensity": 1, "raman_active": false, "kinetic_energy": "O 96%"}, {"frequency_cm-1": 183, "symmetry": "B2g", "relative_intensity": null, "raman_active": true, "kinetic_energy": "O 96%"}, {"frequency_cm-1": 194, "symmetry": "B3u (∥ a)", "relative_intensity": 2, "raman_active": false, "kinetic_energy": "O 98%", "motion": "turns PO₄ groups"}, {"frequency_cm-1": 200, "symmetry": "B1g", "relative_intensity": null, "raman_active": true, "kinetic_energy": "O 91%", "motion": "turns PO₄ groups"}, {"frequency_cm-1": 208, "symmetry": "Ag", "relative_intensity": null, "raman_active": true, "kinetic_energy": "O 84%", "motion": "shifts PO₄ groups"}, {"frequency_cm-1": 208, "symmetry": "B3g", "relative_intensity": null, "raman_active": true, "kinetic_energy": "O 89%", "motion": "turns PO₄ groups"}, {"frequency_cm-1": 209, "symmetry": "B1u (∥ c)", "relative_intensity": 2, "raman_active": false, "kinetic_energy": "O 84%", "motion": "turns PO₄ groups"}, {"frequency_cm-1": 233, "symmetry": "B3u (∥ a)", "relative_intensity": 0, "raman_active": false, "kinetic_energy": "O 94%", "motion": "turns PO₄ groups"}, {"frequency_cm-1": 238, "symmetry": "B2g", "relative_intensity": null, "raman_active": true, "kinetic_energy": "O 74%, P 25%", "motion": "shifts PO₄ groups"}, {"frequency_cm-1": 248, "symmetry": "B1g", "relative_intensity": null, "raman_active": true, "kinetic_energy": "O 86%", "motion": "turns PO₄ groups"}, {"frequency_cm-1": 261, "symmetry": "Au", "relative_intensity": null, "raman_active": false, "kinetic_energy": "O 63%, P 29%", "motion": "shifts PO₄ groups"}, {"frequency_cm-1": 270, "symmetry": "B1u (∥ c)", "relative_intensity": 0, "raman_active": false, "kinetic_energy": "O 98%", "motion": "turns PO₄ groups"}, {"frequency_cm-1": 307, "symmetry": "B1u (∥ c)", "relative_intensity": 9, "raman_active": false, "kinetic_energy": "O 91%"}, {"frequency_cm-1": 308, "symmetry": "B2u (∥ b)", "relative_intensity": 2, "raman_active": false, "kinetic_energy": "O 88%"}, {"frequency_cm-1": 309, "symmetry": "B3u (∥ a)", "relative_intensity": 0, "raman_active": false, "kinetic_energy": "O 89%"}, {"frequency_cm-1": 311, "symmetry": "Au", "relative_intensity": null, "raman_active": false, "kinetic_energy": "O 93%"}, {"frequency_cm-1": 312, "symmetry": "B3g", "relative_intensity": null, "raman_active": true, "kinetic_energy": "O 88%"}, {"frequency_cm-1": 316, "symmetry": "Ag", "relative_intensity": null, "raman_active": true, "kinetic_energy": "O 97%"}, {"frequency_cm-1": 317, "symmetry": "B3u (∥ a)", "relative_intensity": 0, "raman_active": false, "kinetic_energy": "O 86%"}, {"frequency_cm-1": 318, "symmetry": "B1g", "relative_intensity": null, "raman_active": true, "kinetic_energy": "O 98%"}, {"frequency_cm-1": 321, "symmetry": "B2g", "relative_intensity": null, "raman_active": true, "kinetic_energy": "O 88%"}, {"frequency_cm-1": 322, "symmetry": "B1u (∥ c)", "relative_intensity": 0, "raman_active": false, "kinetic_energy": "O 100%"}, {"frequency_cm-1": 324, "symmetry": "Ag", "relative_intensity": null, "raman_active": true, "kinetic_energy": "O 97%"}, {"frequency_cm-1": 325, "symmetry": "Au", "relative_intensity": null, "raman_active": false, "kinetic_energy": "O 99%"}, {"frequency_cm-1": 329, "symmetry": "B3g", "relative_intensity": null, "raman_active": true, "kinetic_energy": "O 88%"}, {"frequency_cm-1": 330, "symmetry": "B1g", "relative_intensity": null, "raman_active": true, "kinetic_energy": "O 97%"}, {"frequency_cm-1": 332, "symmetry": "B2u (∥ b)", "relative_intensity": 0, "raman_active": false, "kinetic_energy": "O 86%"}, {"frequency_cm-1": 334, "symmetry": "B1g", "relative_intensity": null, "raman_active": true, "kinetic_energy": "O 96%"}, {"frequency_cm-1": 339, "symmetry": "Ag", "relative_intensity": null, "raman_active": true, "kinetic_energy": "O 99%"}, {"frequency_cm-1": 344, "symmetry": "Au", "relative_intensity": null, "raman_active": false, "kinetic_energy": "O 99%"}, {"frequency_cm-1": 347, "symmetry": "B1u (∥ c)", "relative_intensity": 0, "raman_active": false, "kinetic_energy": "O 99%"}, {"frequency_cm-1": 348, "symmetry": "B2g", "relative_intensity": null, "raman_active": true, "kinetic_energy": "O 98%", "motion": "bends PO₄ groups"}, {"frequency_cm-1": 349, "symmetry": "B2g", "relative_intensity": null, "raman_active": true, "kinetic_energy": "O 87%"}, {"frequency_cm-1": 360, "symmetry": "Ag", "relative_intensity": null, "raman_active": true, "kinetic_energy": "O 99%"}, {"frequency_cm-1": 372, "symmetry": "B2u (∥ b)", "relative_intensity": 0, "raman_active": false, "kinetic_energy": "O 99%", "motion": "bends PO₄ groups"}, {"frequency_cm-1": 380, "symmetry": "Au", "relative_intensity": null, "raman_active": false, "kinetic_energy": "O 100%", "motion": "bends PO₄ groups"}, {"frequency_cm-1": 444, "symmetry": "Au", "relative_intensity": null, "raman_active": false, "kinetic_energy": "O 98%", "motion": "bends PO₄ groups"}, {"frequency_cm-1": 451, "symmetry": "B2g", "relative_intensity": null, "raman_active": true, "kinetic_energy": "O 99%", "motion": "bends PO₄ groups"}, {"frequency_cm-1": 474, "symmetry": "Ag", "relative_intensity": null, "raman_active": true, "kinetic_energy": "O 100%", "motion": "bends PO₄ groups"}, {"frequency_cm-1": 498, "symmetry": "B2u (∥ b)", "relative_intensity": 0, "raman_active": false, "kinetic_energy": "O 99%", "motion": "bends PO₄ groups"}, {"frequency_cm-1": 515, "symmetry": "B3u (∥ a)", "relative_intensity": 5, "raman_active": false, "kinetic_energy": "O 75%, P 25%", "motion": "bends PO₄ groups"}, {"frequency_cm-1": 520, "symmetry": "B1u (∥ c)", "relative_intensity": 0, "raman_active": false, "kinetic_energy": "O 74%, P 26%", "motion": "bends PO₄ groups"}, {"frequency_cm-1": 530, "symmetry": "B3g", "relative_intensity": null, "raman_active": true, "kinetic_energy": "O 79%, P 21%", "motion": "bends PO₄ groups"}, {"frequency_cm-1": 531, "symmetry": "B1g", "relative_intensity": null, "raman_active": true, "kinetic_energy": "O 79%, P 21%", "motion": "bends PO₄ groups"}, {"frequency_cm-1": 541, "symmetry": "B3u (∥ a)", "relative_intensity": 0, "raman_active": false, "kinetic_energy": "O 80%, P 20%", "motion": "bends PO₄ groups"}, {"frequency_cm-1": 545, "symmetry": "B1u (∥ c)", "relative_intensity": 7, "raman_active": false, "kinetic_energy": "O 81%, P 19%", "motion": "bends PO₄ groups"}, {"frequency_cm-1": 558, "symmetry": "B3g", "relative_intensity": null, "raman_active": true, "kinetic_energy": "O 79%, P 21%", "motion": "bends PO₄ groups"}, {"frequency_cm-1": 563, "symmetry": "B1g", "relative_intensity": null, "raman_active": true, "kinetic_energy": "O 78%, P 21%", "motion": "bends PO₄ groups"}, {"frequency_cm-1": 583, "symmetry": "B2u (∥ b)", "relative_intensity": 25, "raman_active": false, "kinetic_energy": "O 66%, P 33%", "motion": "bends PO₄ groups"}, {"frequency_cm-1": 587, "symmetry": "Ag", "relative_intensity": null, "raman_active": true, "kinetic_energy": "O 66%, P 33%", "motion": "bends PO₄ groups"}, {"frequency_cm-1": 614, "symmetry": "Au", "relative_intensity": null, "raman_active": false, "kinetic_energy": "O 78%, P 21%", "motion": "bends PO₄ groups"}, {"frequency_cm-1": 617, "symmetry": "B2g", "relative_intensity": null, "raman_active": true, "kinetic_energy": "O 75%, P 24%", "motion": "bends PO₄ groups"}, {"frequency_cm-1": 757, "symmetry": "B3u (∥ a)", "relative_intensity": 57, "raman_active": false, "kinetic_energy": "O 86%", "motion": "stretches W–O"}, {"frequency_cm-1": 757, "symmetry": "B3g", "relative_intensity": null, "raman_active": true, "kinetic_energy": "O 86%", "motion": "stretches W–O"}, {"frequency_cm-1": 803, "symmetry": "B1u (∥ c)", "relative_intensity": 80, "raman_active": false, "kinetic_energy": "O 88%", "motion": "stretches W–O"}, {"frequency_cm-1": 806, "symmetry": "B2u (∥ b)", "relative_intensity": 12, "raman_active": false, "kinetic_energy": "O 88%", "motion": "stretches W–O"}, {"frequency_cm-1": 811, "symmetry": "B2g", "relative_intensity": null, "raman_active": true, "kinetic_energy": "O 89%", "motion": "stretches W–O"}, {"frequency_cm-1": 814, "symmetry": "B1g", "relative_intensity": null, "raman_active": true, "kinetic_energy": "O 88%", "motion": "stretches W–O"}, {"frequency_cm-1": 834, "symmetry": "Au", "relative_intensity": null, "raman_active": false, "kinetic_energy": "O 89%", "motion": "stretches W–O"}, {"frequency_cm-1": 847, "symmetry": "B2g", "relative_intensity": null, "raman_active": true, "kinetic_energy": "O 88%", "motion": "stretches W–O"}, {"frequency_cm-1": 854, "symmetry": "Ag", "relative_intensity": null, "raman_active": true, "kinetic_energy": "O 89%", "motion": "stretches W–O"}, {"frequency_cm-1": 855, "symmetry": "B2u (∥ b)", "relative_intensity": 37, "raman_active": false, "kinetic_energy": "O 88%", "motion": "stretches W–O"}, {"frequency_cm-1": 856, "symmetry": "B3g", "relative_intensity": null, "raman_active": true, "kinetic_energy": "O 88%", "motion": "stretches W–O"}, {"frequency_cm-1": 888, "symmetry": "B3u (∥ a)", "relative_intensity": 1, "raman_active": false, "kinetic_energy": "O 88%", "motion": "stretches W–O"}, {"frequency_cm-1": 928, "symmetry": "B3u (∥ a)", "relative_intensity": 100, "raman_active": false, "kinetic_energy": "O 56%, P 44%", "motion": "stretches P–O antisymmetrically"}, {"frequency_cm-1": 935, "symmetry": "B3g", "relative_intensity": null, "raman_active": true, "kinetic_energy": "O 54%, P 46%", "motion": "stretches P–O antisymmetrically"}, {"frequency_cm-1": 939, "symmetry": "B1u (∥ c)", "relative_intensity": 0, "raman_active": false, "kinetic_energy": "O 76%, P 24%", "motion": "stretches P–O antisymmetrically"}, {"frequency_cm-1": 940, "symmetry": "B1g", "relative_intensity": null, "raman_active": true, "kinetic_energy": "O 96%", "motion": "stretches W–O"}, {"frequency_cm-1": 941, "symmetry": "Ag", "relative_intensity": null, "raman_active": true, "kinetic_energy": "O 99%", "motion": "stretches W–O"}, {"frequency_cm-1": 942, "symmetry": "B1u (∥ c)", "relative_intensity": 1, "raman_active": false, "kinetic_energy": "O 80%, P 19%", "motion": "stretches W–O"}, {"frequency_cm-1": 942, "symmetry": "B2u (∥ b)", "relative_intensity": 0, "raman_active": false, "kinetic_energy": "O 100%", "motion": "stretches P–O symmetrically"}, {"frequency_cm-1": 942, "symmetry": "Au", "relative_intensity": null, "raman_active": false, "kinetic_energy": "O 99%", "motion": "stretches W–O"}, {"frequency_cm-1": 945, "symmetry": "B2g", "relative_intensity": null, "raman_active": true, "kinetic_energy": "O 100%", "motion": "stretches P–O symmetrically"}, {"frequency_cm-1": 947, "symmetry": "B1g", "relative_intensity": null, "raman_active": true, "kinetic_energy": "O 58%, P 41%", "motion": "stretches P–O antisymmetrically"}, {"frequency_cm-1": 948, "symmetry": "Au", "relative_intensity": null, "raman_active": false, "kinetic_energy": "O 100%", "motion": "stretches P–O symmetrically"}, {"frequency_cm-1": 950, "symmetry": "Ag", "relative_intensity": null, "raman_active": true, "kinetic_energy": "O 100%", "motion": "stretches P–O symmetrically"}, {"frequency_cm-1": 1023, "symmetry": "B1g", "relative_intensity": null, "raman_active": true, "kinetic_energy": "O 58%, P 42%", "motion": "stretches P–O antisymmetrically"}, {"frequency_cm-1": 1023, "symmetry": "B3g", "relative_intensity": null, "raman_active": true, "kinetic_energy": "O 58%, P 42%", "motion": "stretches P–O antisymmetrically"}, {"frequency_cm-1": 1039, "symmetry": "B2g", "relative_intensity": null, "raman_active": true, "kinetic_energy": "O 55%, P 44%", "motion": "stretches P–O antisymmetrically"}, {"frequency_cm-1": 1043, "symmetry": "B2u (∥ b)", "relative_intensity": 87, "raman_active": false, "kinetic_energy": "O 57%, P 43%", "motion": "stretches P–O antisymmetrically"}, {"frequency_cm-1": 1045, "symmetry": "B3u (∥ a)", "relative_intensity": 0, "raman_active": false, "kinetic_energy": "O 57%, P 42%", "motion": "stretches P–O antisymmetrically"}, {"frequency_cm-1": 1045, "symmetry": "B1u (∥ c)", "relative_intensity": 20, "raman_active": false, "kinetic_energy": "O 57%, P 43%", "motion": "stretches P–O antisymmetrically"}, {"frequency_cm-1": 1047, "symmetry": "Ag", "relative_intensity": null, "raman_active": true, "kinetic_energy": "O 58%, P 42%", "motion": "stretches P–O antisymmetrically"}, {"frequency_cm-1": 1117, "symmetry": "Au", "relative_intensity": null, "raman_active": false, "kinetic_energy": "O 56%, P 44%", "motion": "stretches P–O antisymmetrically"}]}, "structure": {"cell": {"a": 7.1, "b": 12.523, "c": 20.531}, "sites": [["Rb", "16f", 0.0342, 0.082, 0.1575], ["Bi", "8d", 0.25, 0.3319, 0], ["W", "8e", 0, 0.25, 0.3371], ["P", "8d", 0.25, 0.073, 0], ["O", "16f", 0.0618, 0.1392, 0.7881], ["O", "16f", 0.0813, 0.15, 0.0099], ["O", "16f", 0.2017, 0.2166, 0.3859], ["O", "16f", 0.2245, 0.0007, 0.5593]], "relaxed_in": "r²SCAN", "starting_structure": "a calculated one from the Materials Project"}, "ground_state": {"method": "r²SCAN", "program": "dft", "energy_above_hull_meV_per_atom": 0, "magnetic_order": "none"}, "notes_on_the_results": {"notes": ["The second strongest line, at 1043 cm⁻¹, is 87% as strong as the strongest, so a small error could make them change places.", "The Born charges, as means over directions and each element's atoms, are 1.31 for Rb, 4.85 for Bi, 3.61 for W, 3.44 for P and −1.81 for O. A line's dipole needn't follow from the mean Born charges, since their principal values run from 3.65 to 5.46 for Bi, from 1.96 to 4.83 for P and from −3.73 to −0.68 for O.", "The remaining notes are on the crystal's structure and ground state.", "The ground state's band edges weren't searched for again with spin–orbit coupling, so its gap with that may be too wide.", "Without spin–orbit coupling, a wide gap in r²SCAN of an oxide of Bi is typically within about 10% of the measured edge of absorption."]}, "run_times": {"this_property": ["r²SCAN DFPT Γ-point phonons, permittivity and Born charges with their ground state (52 atoms, 16 k-points, further k-points of its own for the field's response): 5.4 min on 16 vCPUs (Intel Xeon)."]}}